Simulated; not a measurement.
{"series": "dissociative adsorption, as the crystal changes (reaction: Ga(C₂H₅)₃(g) → Ga(C₂H₅)₂* + C₂H₅*; face: (001)-2×1; cover of the other sites: none; site: whichever two nearby dimer atoms give the lowest path)", "what_changes": "the crystal", "about": "These values are gathered from the members' own records, and the series may have further members that aren't given here. A pair of members is compared in the methods that have both. The methods disagree on it if two put it in opposite orders, each by more than any stated margin, and it's otherwise too close to tell if one is within that margin. Signs are counted likewise. A percentage is null where the mean size is within the margin. Agreement between methods doesn't show that they're right.", "quantities": [{"quantity": "the adsorption energy, in eV", "methods_and_checks": ["Plane-wave PAW DFT on slabs in the DFT code, with no zero-point terms. A learned potential proposed the structures, r²SCAN+rVV10 converged them, and any other method is a single point on those. This sort of step missed our check against measurements. Against 3 measured activation energies of hydrides' and HCl's sticking on Si(001) and Ge(001), with zero-point terms added and the lowest of our mechanisms for each, r²SCAN+rVV10 was off by 0.33 eV on average (98% of their mean size), and too low in each. On the same structures the error was 0.26 eV (77%) in HSE06-D3(BJ), 0.21 eV (62%) in rev-vdW-DF2, 0.19 eV (57%) in RPBE. An apparent activation energy of sticking is only a rough measure of the saddle's energy from the gas. RPBE has no dispersion term, so can put a state that dispersion binds, as it does a large adsorbed molecule, far too high. The methods' agreement is therefore also counted without it."], "members": [{"member": "Ge, at whichever two nearby dimer atoms give the lowest path (bare Ge and bare Ge)", "note": "In its lowest product a fragment is also bonded to a further atom of the surface, and other members may have missed such a form.", "r²SCAN+rVV10": -1.24, "HSE06-D3(BJ)": -1.36, "rev-vdW-DF2": -1.04, "RPBE": 0.12}, {"member": "Si, at whichever two nearby dimer atoms give the lowest path (bare Si and bare Si)", "note": "Its own record lists a doubt. In its lowest product a fragment is also bonded to a further atom of the surface, and other members may have missed such a form.", "r²SCAN+rVV10": -1.19, "HSE06-D3(BJ)": -1.33, "rev-vdW-DF2": -1.14, "RPBE": 0.08}], "agreement": {"margin": 0.03, "all methods but RPBE": {"on_each_member's_sign": {"agree": 2, "disagree": 0}, "on_each_pair's_order": {"agree": 0, "disagree": 1}}, "all methods": {"on_each_member's_sign": {"agree": 0, "disagree": 2}, "on_each_pair's_order": {"agree": 0, "disagree": 1}}, "HSE06-D3(BJ) against r²SCAN+rVV10": {"on_each_member's_sign": {"agree": 2, "disagree": 0}, "on_each_pair's_order": {"agree": 0, "disagree": 0, "too_close_to_tell": 1}, "mean_difference": -0.13, "mean_absolute_difference_as_percent_of_the_mean_size": 10.7, "mean_absolute_difference_in_changes_between_members_as_percent_of_their_mean_size": 40.0}, "rev-vdW-DF2 against r²SCAN+rVV10": {"on_each_member's_sign": {"agree": 2, "disagree": 0}, "on_each_pair's_order": {"agree": 0, "disagree": 1}, "mean_difference": 0.125, "mean_absolute_difference_as_percent_of_the_mean_size": 10.3, "mean_absolute_difference_in_changes_between_members_as_percent_of_their_mean_size": 300.0}, "RPBE against r²SCAN+rVV10": {"on_each_member's_sign": {"agree": 0, "disagree": 2}, "on_each_pair's_order": {"agree": 0, "disagree": 1}, "mean_difference": 1.31, "mean_absolute_difference_as_percent_of_the_mean_size": 108.2, "mean_absolute_difference_in_changes_between_members_as_percent_of_their_mean_size": 180.0}}}, {"quantity": "the reaction energy, in eV", "methods_and_checks": ["Plane-wave PAW DFT on slabs in the DFT code, with no zero-point terms. A learned potential proposed the structures, r²SCAN+rVV10 converged them, and any other method is a single point on those. This sort of step missed our check against measurements. Against 3 measured activation energies of hydrides' and HCl's sticking on Si(001) and Ge(001), with zero-point terms added and the lowest of our mechanisms for each, r²SCAN+rVV10 was off by 0.33 eV on average (98% of their mean size), and too low in each. On the same structures the error was 0.26 eV (77%) in HSE06-D3(BJ), 0.21 eV (62%) in rev-vdW-DF2, 0.19 eV (57%) in RPBE. An apparent activation energy of sticking is only a rough measure of the saddle's energy from the gas. RPBE has no dispersion term, so can put a state that dispersion binds, as it does a large adsorbed molecule, far too high. The methods' agreement is therefore also counted without it."], "members": [{"member": "Ge, at whichever two nearby dimer atoms give the lowest path (bare Ge and bare Ge)", "note": "In RPBE another of its products lies lower. In its lowest product a fragment is also bonded to a further atom of the surface, and other members may have missed such a form.", "r²SCAN+rVV10": -2.5, "HSE06-D3(BJ)": -2.55, "rev-vdW-DF2": -2.05, "RPBE": -0.82}, {"member": "Si, at whichever two nearby dimer atoms give the lowest path (bare Si and bare Si)", "note": "Its own record lists a doubt. In its lowest product a fragment is also bonded to a further atom of the surface, and other members may have missed such a form.", "r²SCAN+rVV10": -3.28, "HSE06-D3(BJ)": -3.35, "rev-vdW-DF2": -3.02, "RPBE": -1.75}], "agreement": {"margin": 0.03, "all methods but RPBE": {"on_each_member's_sign": {"agree": 2, "disagree": 0}, "on_each_pair's_order": {"agree": 1, "disagree": 0}}, "all methods": {"on_each_member's_sign": {"agree": 2, "disagree": 0}, "on_each_pair's_order": {"agree": 1, "disagree": 0}}, "HSE06-D3(BJ) against r²SCAN+rVV10": {"on_each_member's_sign": {"agree": 2, "disagree": 0}, "on_each_pair's_order": {"agree": 1, "disagree": 0}, "mean_difference": -0.06, "mean_absolute_difference_as_percent_of_the_mean_size": 2.1, "mean_absolute_difference_in_changes_between_members_as_percent_of_their_mean_size": 2.6}, "rev-vdW-DF2 against r²SCAN+rVV10": {"on_each_member's_sign": {"agree": 2, "disagree": 0}, "on_each_pair's_order": {"agree": 1, "disagree": 0}, "mean_difference": 0.355, "mean_absolute_difference_as_percent_of_the_mean_size": 12.3, "mean_absolute_difference_in_changes_between_members_as_percent_of_their_mean_size": 24.4}, "RPBE against r²SCAN+rVV10": {"on_each_member's_sign": {"agree": 2, "disagree": 0}, "on_each_pair's_order": {"agree": 1, "disagree": 0}, "mean_difference": 1.6, "mean_absolute_difference_as_percent_of_the_mean_size": 55.5, "mean_absolute_difference_in_changes_between_members_as_percent_of_their_mean_size": 19.2}}}]}